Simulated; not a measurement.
{"material": "amorphous SiO₂/largely crystalline HfO₂ with an oxide layer of 75% Lu and 25% Sr", "family": "dipole layers between amorphous silica and largely crystalline hafnia", "design": {"dopant": "Lu", "codopant": "Sr", "share": 25}, "added_cations_1e14_per_cm2": {"Lu": 5.44, "Sr": 1.81}, "method": "Learned potentials made this structure. NEP89 quenched the two films, and PET-MAD relaxed them, and then, with every mass set to 25 u, melted the middle of the stack at 5000 K, held it at 3200 K for 4.5 ps, cooled it to 1400 K in 9 ps and then to 100 K, and relaxed it. r²SCAN at 500 eV (PAW, Γ point, dipole correction) then relaxed it for up to 12 steps, towards 0.12 eV/Å. Atoms tagged 0 stayed where the potentials put them, and those tagged 2 moved as one body. The undoped stacks' and crystalline oxides' values were calculated beforehand in the DFT code, with the same PAW files. A threshold shift is the vacuum step of a blank, which is the same stack with a layer of HfO₂, less this stack's.", "check_against_measurements": "This method missed its check: for six elements, differences between mean shifts were 0.32 V off, where 0.25 was allowed and predicting no change gives 0.44. That supports a large change's direction, and not its size. The other quantities are unchecked. No measured shift was compared for Lu. Measured with Sr alone, in other stacks: the most negative of five caps of unknown dose (Kirsch et al., Applied Physics Letters, 2008), whose shifts were 0.25 to 0.6 V in size (Sivasubramani et al., VLSI Symposium 2007).", "limits": "There is no silicon channel, gate metal or fixed charge, and the layer was put at the interface by hand. The potentials have no explicit long-range electrostatics. PET-MAD's energies favour large dipoles more than r²SCAN's do, so it probably exaggerates differences between layers. The slab's free faces can set its gap. The melt's height is fixed by an assumed volume for each oxide, which the added thickness mostly repeats.", "note": "This is one small glass. Its step scatters from glass to glass by 0.6 to 1.2 V, depending on the layer, so only the mean of many is a prediction. A state's shares are as the DFT code divides it among the atoms, and another division would give other shares.", "zero_of_the_shifts": "The blank only adds HfO₂ to HfO₂, which should shift nothing, yet its vacuum step lies 0.26 ± 0.05 V from that of the stack with no layer, for an unknown cause. So the zero of these shifts is unsure by about that much, and those from the blank were mostly more negative than the measured ones.", "threshold_shift_of_all_cells_V": {"mean": -0.418, "standard_error": 0.079, "cells": 126, "mean_from_the_stack_with_no_layer": -0.154}, "r2SCAN": {"vacuum_step_hafnia_less_silica_eV": 0.415, "slab_gap_eV": 3.617, "highest_filled_state_shares": {"Si": 0.0, "O": 0.95, "Hf": 0.04, "Lu": 0.01, "Sr": 0.0}, "lowest_empty_state_shares": {"Si": 0.14, "O": 0.66, "Hf": 0.01, "Lu": 0.17, "Sr": 0.02}, "threshold_shift_V": -2.557, "largest_force_left_eV_per_angstrom": 0.084, "dopants": {"Lu": {"effective_coordination_number": 4.62, "oxygen_bond_angstrom": 2.165, "share_of_its_oxygens_on_Si": 0.48, "share_of_its_oxygens_on_Hf": 0.56}, "Sr": {"effective_coordination_number": 5.01, "oxygen_bond_angstrom": 2.491, "share_of_its_oxygens_on_Si": 0.55, "share_of_its_oxygens_on_Hf": 0.55}}, "Si_O_Si_bridges": 40, "oxygens_on_one_Si": 16, "O_O_bonds": 0}, "structure_from_the_learned_potentials": {"cell_angstrom": [10.5, 10.5, 29.0], "elements": "Si Si O O O Si O Si Si O O Si O O Si O O O O O O Si O O Si Si Si Si O O O Si O O O O Si O Si O O O O O Si O O O Si O O Si O Si O O Si O O O Si O Si O O O O O Si O Si O Hf O Hf O O O O O O O O O Hf Hf Hf Hf O O O O O O O Hf Hf Hf O O O O O Hf Hf O O O O Hf O Hf O O O Hf O Hf Hf O Hf O O Hf O O O O Hf Hf Hf O Hf O O O O O Hf O Hf O O O O Lu O O O Sr Lu O O O Lu O O O Lu O Lu Lu Sr", "tags": "1101001110111000010010110100001001100010000000110111110001011111001110111111111111212121212221121122212222212222121221221212122121211121211112221111111111111111111", "positions_angstrom": [[9.648, 7.185, 12.369], [5.744, 7.547, 9.449], [6.332, 1.3, 5.145], [3.841, 0.337, 14.68], [5.314, 8.679, 8.353], [4.929, 1.329, 5.999], [3.304, 0.921, 12.04], [8.248, 2.876, 10.225], [3.193, 8.382, 12.428], [9.841, 3.925, 6.872], [3.94, 2.613, 13.628], [7.958, 0.259, 13.096], [1.423, 0.665, 10.012], [1.359, 10.039, 5.392], [8.41, 9.022, 7.34], [3.289, 8.158, 5.572], [5.456, 6.79, 6.369], [8.728, 3.756, 11.533], [3.045, 9.826, 7.585], [9.927, 9.384, 6.91], [4.561, 6.564, 9.967], [8.284, 3.799, 7.334], [4.115, 0.15, 9.826], [10.132, 8.122, 13.548], [10.483, 0.13, 6.037], [3.162, 9.411, 15.094], [7.74, 1.018, 5.92], [6.879, 6.454, 7.063], [4.402, 2.863, 6.079], [0.426, 1.409, 6.907], [8.218, 6.421, 12.703], [3.821, 6.833, 6.351], [3.861, 0.31, 5.309], [6.677, 2.626, 10.472], [7.748, 9.682, 14.255], [8.003, 7.577, 6.734], [0.567, 2.962, 7.299], [3.082, 6.84, 7.83], [0.451, 1.975, 10.174], [7.867, 2.301, 6.906], [8.279, 9.181, 8.932], [9.19, 0.723, 5.166], [6.716, 6.516, 8.682], [3.444, 5.372, 5.725], [4.472, 10.071, 8.358], [1.948, 3.514, 6.724], [9.388, 0.972, 13.513], [2.871, 6.821, 12.289], [2.856, 9.693, 5.955], [0.28, 6.124, 11.818], [9.315, 1.648, 10.106], [3.404, 5.781, 9.071], [6.665, 8.062, 10.672], [1.769, 4.906, 14.739], [8.104, 3.951, 8.926], [0.556, 2.949, 8.917], [3.469, 4.04, 6.674], [3.098, 4.278, 15.547], [7.447, 10.14, 6.702], [9.295, 2.638, 20.217], [3.002, 1.299, 13.666], [4.286, 8.358, 15.546], [1.839, 5.706, 11.796], [0.921, 2.721, 11.479], [3.98, 4.497, 8.18], [5.157, 0.792, 7.533], [2.316, 5.359, 10.224], [7.889, 10.179, 11.54], [2.743, 0.084, 10.73], [7.414, 4.981, 6.638], [8.088, 8.931, 10.527], [9.316, 8.029, 10.992], [7.577, 6.443, 19.692], [2.002, 6.422, 15.316], [7.578, 1.221, 19.704], [4.719, 8.686, 12.592], [9.466, 0.129, 19.509], [5.256, 5.906, 15.139], [7.465, 7.828, 18.158], [0.452, 8.045, 18.227], [4.104, 7.675, 18.069], [0.459, 2.564, 18.168], [2.332, 9.57, 23.846], [5.786, 7.837, 20.202], [2.33, 2.885, 22.32], [3.778, 6.469, 16.295], [5.829, 8.134, 22.326], [9.153, 9.062, 18.233], [4.08, 6.731, 21.84], [4.148, 5.175, 17.857], [9.332, 9.566, 23.851], [7.58, 9.253, 22.033], [2.329, 1.509, 23.793], [9.244, 7.868, 20.146], [2.323, 2.627, 20.191], [4.082, 0.22, 23.418], [5.004, 3.968, 14.748], [9.373, 3.965, 18.596], [2.33, 6.76, 23.796], [0.58, 9.253, 22.03], [0.583, 6.732, 21.839], [5.946, 2.615, 20.084], [0.58, 4.003, 22.028], [5.83, 2.886, 22.321], [7.581, 0.219, 23.419], [2.328, 4.318, 23.847], [7.579, 6.733, 21.84], [9.329, 5.351, 20.058], [4.079, 1.482, 21.837], [7.581, 5.469, 23.419], [0.583, 1.481, 21.835], [9.331, 2.885, 22.32], [5.795, 5.306, 19.811], [5.832, 4.314, 23.85], [7.324, 10.349, 18.091], [4.08, 5.469, 23.421], [7.582, 1.481, 21.836], [5.786, 9.144, 18.662], [0.581, 5.469, 23.418], [9.331, 6.756, 23.793], [0.58, 1.398, 19.763], [4.081, 4.004, 22.032], [2.37, 7.865, 20.15], [9.331, 8.135, 22.324], [4.244, 10.303, 18.14], [4.084, 9.256, 22.029], [9.33, 1.505, 23.789], [4.15, 2.613, 18.253], [2.332, 8.136, 22.323], [4.052, 1.23, 19.657], [0.581, 0.22, 23.416], [5.899, 4.139, 12.854], [4.046, 6.411, 19.729], [2.156, 0.203, 19.548], [5.83, 9.563, 23.855], [5.83, 0.081, 20.098], [9.331, 4.316, 23.848], [2.344, 5.37, 19.84], [5.914, 3.79, 18.322], [7.668, 5.027, 18.13], [0.568, 6.576, 19.67], [5.832, 1.504, 23.788], [7.581, 4.004, 22.03], [5.828, 6.755, 23.796], [2.454, 9.064, 11.124], [7.173, 5.095, 11.545], [9.551, 9.916, 16.491], [1.982, 4.654, 13.067], [2.342, 8.992, 13.717], [6.34, 7.835, 14.025], [5.405, 2.115, 12.023], [1.447, 1.327, 14.013], [7.72, 2.505, 18.144], [0.458, 5.172, 18.13], [10.494, 2.838, 13.278], [0.396, 4.114, 14.949], [6.791, 1.372, 13.288], [1.935, 9.566, 16.126], [2.374, 9.093, 18.251], [6.003, 3.229, 16.205], [0.116, 9.796, 14.695], [2.294, 3.859, 18.339], [7.504, 1.092, 16.033]]}, "structure_after_r2SCAN": {"cell_angstrom": [10.5, 10.5, 29.0], "elements": "Si Si O O O Si O Si Si O O Si O O Si O O O O O O Si O O Si Si Si Si O O O Si O O O O Si O Si O O O O O Si O O O Si O O Si O Si O O Si O O O Si O Si O O O O O Si O Si O Hf O Hf O O O O O O O O O Hf Hf Hf Hf O O O O O O O Hf Hf Hf O O O O O Hf Hf O O O O Hf O Hf O O O Hf O Hf Hf O Hf O O Hf O O O O Hf Hf Hf O Hf O O O O O Hf O Hf O O O O Lu O O O Sr Lu O O O Lu O O O Lu O Lu Lu Sr", "tags": "1101001110111000010010110100001001100010000000110111110001011111001110111111111111212121212221121122212222212222121221221212122121211121211112221111111111111111111", "positions_angstrom": [[9.479, 7.1, 12.315], [5.716, 7.532, 9.452], [6.332, 1.3, 5.145], [3.508, 0.246, 14.563], [5.314, 8.679, 8.353], [4.929, 1.329, 5.999], [2.967, 0.702, 11.91], [8.12, 2.679, 10.083], [3.067, 8.29, 12.206], [9.841, 3.925, 6.872], [3.62, 2.472, 13.326], [7.601, 0.214, 12.962], [1.299, 0.508, 9.736], [1.359, 10.039, 5.392], [8.41, 9.022, 7.34], [3.289, 8.158, 5.572], [5.456, 6.79, 6.369], [8.548, 3.453, 11.472], [3.045, 9.826, 7.585], [9.927, 9.384, 6.91], [4.554, 6.508, 9.943], [8.284, 3.799, 7.334], [4.044, 0.169, 9.802], [9.863, 7.94, 13.593], [10.483, 0.13, 6.037], [2.853, 9.281, 14.877], [7.74, 1.018, 5.92], [6.879, 6.454, 7.063], [4.402, 2.863, 6.079], [0.426, 1.409, 6.907], [8.071, 6.255, 12.481], [3.821, 6.833, 6.351], [3.861, 0.31, 5.309], [6.547, 2.403, 10.218], [7.362, 9.549, 14.01], [8.003, 7.577, 6.734], [0.567, 2.962, 7.299], [3.082, 6.84, 7.83], [0.328, 1.802, 10.011], [7.867, 2.301, 6.906], [8.279, 9.181, 8.932], [9.19, 0.723, 5.166], [6.716, 6.516, 8.682], [3.444, 5.372, 5.725], [4.472, 10.071, 8.358], [1.948, 3.514, 6.724], [8.977, 0.926, 13.516], [2.783, 6.709, 12.182], [2.856, 9.693, 5.955], [0.147, 6.135, 11.663], [9.206, 1.508, 9.781], [3.373, 5.775, 9.051], [6.622, 8.067, 10.655], [1.47, 4.792, 14.47], [8.104, 3.951, 8.926], [0.556, 2.949, 8.917], [3.469, 4.04, 6.674], [2.791, 4.145, 15.231], [7.447, 10.14, 6.702], [8.693, 2.43, 19.912], [2.677, 1.169, 13.502], [3.983, 8.222, 15.306], [1.689, 5.67, 11.656], [0.71, 2.383, 11.409], [3.98, 4.497, 8.18], [5.157, 0.792, 7.533], [2.216, 5.332, 10.099], [7.742, 10.279, 11.379], [2.565, -0.075, 10.545], [7.414, 4.981, 6.638], [8.014, 8.956, 10.506], [9.241, 8.113, 11.043], [6.965, 6.239, 19.384], [1.671, 6.303, 15.048], [6.97, 1.004, 19.419], [4.588, 8.624, 12.327], [8.848, -0.084, 19.26], [4.949, 5.756, 14.9], [6.869, 7.625, 17.84], [-0.151, 7.826, 17.925], [3.534, 7.475, 17.779], [-0.168, 2.351, 17.838], [1.716, 9.342, 23.533], [5.182, 7.617, 19.884], [1.713, 2.658, 22.007], [3.428, 6.304, 16.028], [5.213, 7.907, 22.013], [8.56, 8.856, 17.992], [3.464, 6.504, 21.527], [3.618, 4.975, 17.576], [8.715, 9.339, 23.538], [6.963, 9.026, 21.72], [1.713, 1.282, 23.48], [8.626, 7.662, 19.829], [1.705, 2.419, 19.857], [3.466, -0.007, 23.105], [4.676, 3.846, 14.42], [8.756, 3.767, 18.308], [1.714, 6.533, 23.483], [-0.036, 9.026, 21.717], [-0.033, 6.505, 21.526], [5.318, 2.39, 19.776], [-0.036, 3.776, 21.715], [5.214, 2.659, 22.008], [6.965, -0.008, 23.106], [1.712, 4.091, 23.534], [6.962, 6.506, 21.527], [8.72, 5.148, 19.761], [3.463, 1.255, 21.524], [6.964, 5.242, 23.106], [-0.034, 1.254, 21.522], [8.714, 2.658, 22.007], [5.205, 5.076, 19.544], [5.215, 4.087, 23.536], [6.739, 10.143, 17.794], [3.464, 5.242, 23.108], [6.965, 1.254, 21.523], [5.186, 8.951, 18.362], [-0.035, 5.242, 23.105], [8.714, 6.529, 23.48], [-0.039, 1.193, 19.452], [3.464, 3.776, 21.719], [1.77, 7.639, 19.84], [8.714, 7.908, 22.011], [3.632, 10.096, 17.85], [3.467, 9.029, 21.716], [8.714, 1.278, 23.476], [3.552, 2.402, 17.921], [1.715, 7.909, 22.01], [3.437, 1.027, 19.341], [-0.035, -0.007, 23.103], [5.597, 4.016, 12.495], [3.459, 6.188, 19.44], [1.527, -0.006, 19.237], [5.213, 9.336, 23.542], [5.224, -0.135, 19.797], [8.715, 4.089, 23.534], [1.749, 5.156, 19.503], [5.311, 3.585, 18.051], [7.056, 4.834, 17.829], [-0.033, 6.346, 19.358], [5.215, 1.276, 23.475], [6.965, 3.776, 21.717], [5.211, 6.528, 23.482], [2.368, 8.86, 10.809], [7.036, 4.913, 11.32], [9.096, 9.828, 16.328], [1.761, 4.54, 12.824], [2.154, 8.914, 13.421], [6.085, 7.635, 13.846], [5.082, 1.968, 11.701], [1.128, 1.207, 13.892], [7.125, 2.306, 17.875], [-0.162, 4.964, 17.822], [10.148, 2.686, 13.121], [0.086, 4.037, 14.686], [6.394, 1.285, 13.084], [1.562, 9.355, 15.842], [1.774, 8.858, 17.994], [5.541, 3.051, 15.902], [-0.258, 9.735, 14.613], [1.684, 3.642, 18.014], [6.998, 0.941, 15.814]]}, "run_times": ["melt and quench of 2 cells with the learned potential PET-MAD, 64 runs (163 atoms): 2,035 to 5,457 s each on 4 vCPUs (AMD EPYC, Intel Xeon).", "r²SCAN relaxation, 127 runs (163 atoms): 138 to 1,285 s each on 16 vCPUs (AMD EPYC, Intel Xeon).", "HSE06 single point, 4 runs (163 atoms): 678 to 1,212 s each on 16 vCPUs (Intel Xeon)."]}